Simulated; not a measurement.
{"formula": "Sr2YTaO6", "space_group": "P2_1/c", "property": "the electronic and static permittivities, Born charges and optical vibrations at Γ", "method": {"name": "the dielectric response, starting from the crystal as relaxed in r²SCAN+D4", "program": "our DFT code", "run_in": "r²SCAN+D4", "as_run": ["Our DFT code calculated the response to a field by perturbation theory in r²SCAN, and the vibrations at Γ from displacements in r²SCAN+D4, for the relaxed crystal."], "by_quantity": ["birefringence: r²SCAN, of the electrons alone, at long wavelengths; in size", "electronic permittivity: r²SCAN", "refractive index: r²SCAN, of the electrons alone, at long wavelengths"], "in_general": "Perturbation theory gives the electronic permittivity and, except in most magnets, the Born charges. Where it can't take the ground state's functional, another stands in. Harmonic vibrations give the ions' part. Against measurements, r²SCAN's electronic permittivity was typically 5% off (HSE06's 2%), at worst 31% high or 66% low, and the top frequency 3%. Across 120 crystals, r²SCAN's static permittivity was typically 4% off below 20, and 21% above. Our DFT code gives the electrons' response and force constants. A repeat uses VASP. Our own scripts take slopes where runs give only forces or Berry phases, impose symmetry and sum rules, find the modes, and apply Gonze and Lee's formulas."}, "notes": ["Our DFT code calculated the response to a field by perturbation theory in r²SCAN, and the vibrations at Γ from displacements in r²SCAN+D4, for the relaxed crystal."], "structure": {"cell": {"a": 5.797, "b": 5.873, "c": 10.052, "beta": 125.03}, "sites": [["Sr", "4e", 0.2579, 0.0365, 0.7496], ["Y", "2a", 0, 0, 0], ["Ta", "2d", 0.5, 0, 0.5], ["O", "4e", 0.1843, 0.0241, 0.2654], ["O", "4e", 0.2672, 0.6968, 0.0411], ["O", "4e", 0.3509, 0.2254, 0.0449]], "relaxed_in": "r²SCAN+D4", "starting_structure": "a measured one from the Crystallography Open Database"}, "values": {"electronic_permittivity": "4.04 (in r²SCAN)", "static_permittivity": 25.8, "refractive_index": "2.01 (in r²SCAN)", "birefringence": "0.01 (in r²SCAN)", "lowest_optical_vibration_at_Γ_in_cm⁻¹": 87, "highest_vibration_at_Γ_without_the_longitudinal_shift_in_cm⁻¹": 804, "highest_vibration_at_Γ_with_the_longitudinal_shift_in_cm⁻¹": 804}, "notes_on_the_results": {"notes": ["Electronic permittivity ε∞, with the ions held: 4.04 along b, and from 4.02 to 4.06 in the plane of a and c, with a mean of 4.04. Well below the gap and above the vibrations, the mean gives a refractive index of 2.010, and the birefringence is 0.010.", "Born charges in e, as means over directions: Sr +2.47, Y +4.44, Ta +6.59, O1 −2.67 (principal values −4.31, −1.96 and −1.73), O2 −2.66 (principal values −4.31, −1.90 and −1.78), O3 −2.66 (principal values −4.33, −1.87 and −1.78).", "Static permittivity, with the ions free and the cell held: 25.5 along b, and from 23.9 to 28.1 in the plane of a and c, with a mean of 25.8. Of the 21.8 that the ions add to the mean, 2.65 comes from the vibration at 207 cm⁻¹ (kinetic energy 48% Y, 38% O and 10% Ta), 2.44 from that at 204 cm⁻¹ (43% Y, 41% O and 11% Ta) and 1.83 from that at 127 cm⁻¹ (51% Sr, 22% Ta, 15% O and 12% Y). The lowest vibration that adds 0.1 or more is at 94 cm⁻¹ (60% Sr and 33% Ta), and adds 0.32. The polar vibrations' mean frequency, weighted by what each adds and taken over inverse squares, is 172 cm⁻¹.", "Optical vibrations at Γ, without the longitudinal shift, run from 87 to 804 cm⁻¹, and number 57. The lowest one's kinetic energy is 42% Ta, 36% Sr and 16% O, and the highest one's 100% O. With the field that a long polar wave brings, the polar vibrations reach 705 cm⁻¹ at most, so the highest frequency is still the 804 of one that isn't polar."]}, "run_times": {"this_calculation": ["Our DFT code, r²SCAN+D4 finite-difference Γ-point phonons with their ground state (20 atoms, 36 k-points): 2.1 min on 16 vCPUs (Intel Xeon).", "Our DFT code, r²SCAN DFPT permittivity and Born charges with their ground state (20 atoms, 36 k-points, further k-points of its own for the field's response): 11 s on 16 vCPUs (AMD EPYC).", "Together these used 37 vCPU-minutes."]}}